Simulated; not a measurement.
{"formula": "Fr2CrAs2", "space_group": "Ibam", "property": "band gap", "method": {"name": "HSE06, without phonons or spin–orbit coupling", "program": "dft", "known_error": "In our tests HSE06 and r²SCAN disagreed on which magnets are half-metals, as on Co₂MnSi and Co₂FeSi, and we have no test of one spin's gap against measurement."}, "notes": ["The run keeps the crystal's symmetry, so it could miss a gap that needs orbitals or charges to order.", "HSE06 exaggerates a metal's splitting of the spins, and can make a half-metal of one that really has no such gap, or no moments.", "The remaining notes are on the crystal's structure and ground state.", "Nearly all the compounds of Fr from which the hull is built are copies of like elements' compounds, so a missing competing phase is likelier than usual.", "r²SCAN puts the magnetic metals Cr, Fe and Co too low in energy beside many of their compounds, so one that has been made can seem unstable, most of all where that element is among its competing phases.", "r²SCAN+rVV10 can give a metal moments that are too large, or that the real one lacks, and can choose the wrong order."], "structure": {"cell": {"a": 7.741, "b": 14.537, "c": 6.531}, "sites": [["Fr", "8j", 0.1538, 0.345, 0], ["Cr", "4a", 0, 0, 0.25], ["As", "8j", 0.1624, 0.0867, 0]], "relaxed_in": "r²SCAN+rVV10", "starting_structure": "a guess, made by putting other elements into another crystal's structure, with its cell estimated from like compounds, by learned potentials and a fit to DFT's volumes"}, "values": {"band_gap_eV": 0.0, "gap_of_one_spin_eV": 2.46}, "ground_state": {"method": "r²SCAN+rVV10", "program": "dft", "energy_above_hull_meV_per_atom": 23, "band_gap_eV": 0.0, "band_gap_with_spin_orbit_eV": 0.0, "magnetic_order": "ferromagnetic"}, "notes_on_the_results": {"notes": ["It is a half-metal in HSE06: the minority spin has a gap of 2.46 eV, with the Fermi level about 1.1 eV above the gap's lower edge.", "In r²SCAN+rVV10 it is a half-metal too."]}, "run_times": {"this_property": ["HSE06 single point with band energies (10 atoms, 16 k-points, bands at 11 k-points, spin-polarised): 66 s on 32 vCPUs (Intel Xeon).", "HSE06 single point (10 atoms, 16 k-points, spin-polarised): 19 s on 16 vCPUs (AMD EPYC).", "Together these used 40 vCPU-minutes."]}}